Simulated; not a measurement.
{"formula": "LuB2", "space_group": "P6/mmm", "property": "relaxed structure and ground state", "method": {"name": "revPBE", "program": "dft", "in_general": "The crystal is relaxed with density functional theory in a plane-wave PAW code, using revPBE, a GGA functional, with spin. DFT starts from a learned potential's guess (PET-MAD or PET-OMat) where that lies near the starting structure, and from the starting structure too where the guess goes far. A few collinear magnetic orders are tried wherever a moment survives, and the relaxation keeps the starting symmetry unless such an order lowers it. All this is at 0 K, for perfectly ordered crystals, without zero-point energy, spin–orbit coupling, a Hubbard U or long-range dispersion forces."}, "structure": {"cell": {"a": 3.251, "c": 3.719}, "sites": [["Lu", "1a", 0, 0, 0], ["B", "2d", "1/3", "2/3", 0.5]], "relaxed_in": "revPBE", "starting_structure": "a measured one from the Crystallography Open Database", "before_relaxation": {"space_group": "P6/mmm", "cell": {"a": 3.244, "c": 3.706}, "sites": [["Lu", "1a", 0, 0, 0], ["B", "2d", "1/3", "2/3", 0.5]]}}, "values": {"volume_Å3_per_atom": 11.35, "density_g_per_cm3": 9.59, "formation_energy_eV_per_atom": -0.665, "band_gap_eV": 0.0, "magnetic_order": "none"}, "measured": ["Measured at an unlisted temperature: a = 3.244 Å and c = 3.706 Å (High Temperatures-High Pressures 22, 453, 1990; COD 1510749). The relaxed volume is 0.8% larger."], "notes_on_the_results": {"notes": ["Relaxed LuB₂: space group P6/mmm, 3 atoms in the primitive cell, 11.35 Å³ per atom, 9.59 g/cm³", "Neighbours: Lu has 12 B at 2.64 Å and 6 Lu at 3.25 Å. B has 3 B at 1.88 Å and 6 Lu at 2.64 Å.", "Formation energy: −0.665 eV per atom, from hcp Lu (space group P6_3/mmc) and α-rhombohedral B (space group R-3m).", "Magnetism: no moments. No lower state came from starting with parallel spins.", "Band gap (revPBE): none, so it is a metal. The density of states at the Fermi level, averaged over about 0.1 eV, is 0.29 per eV per atom."]}, "run_times": {"this_calculation": ["revPBE single point, 4 runs (3 atoms): from 3 s (294 k-points, spin-polarised) to 10 s (1,210 k-points, spin-polarised, light settings) on 4 vCPUs, summing to 25 s.", "revPBE relaxation, 2 runs (3 atoms, 5 steps): 4 s (1,440 k-points) and 24 s (7,200 k-points) on 4 vCPUs.", "revPBE single point with band energies (3 atoms, 1,584 k-points, bands at 448 k-points): 13 s on 4 vCPUs (Intel Xeon).", "Together these used 4.4 vCPU-minutes."]}}